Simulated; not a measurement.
{"reaction": "SiH3Cl + NH3 → SiH2Cl(NH2) + H2", "what": "Exchange of H in chlorosilane with NH3, in the gas", "ligands": {"NH2": "amido"}, "about": "Each species is calculated as one uncharged molecule in vacuum, in its lowest form found, whatever its form in a real solid, liquid or vapour. Molecules are chosen to fill series, and some have never been made.", "series": ["Exchange of H in SiH3Z with NH3, in the gas", "Exchange of H in SiH3Cl with a co-reactant, in the gas"], "method": {"program": "The DFT code, in Gaussian basis sets, with all electrons and scalar relativity (X2C).", "structures": "Shapes, conformers and spins were searched with the learned potential OrbMol-v2. The lowest few of each spin were then relaxed in PBE0-D3(BJ), which also gave the harmonic vibrations. That used x2c-TZVPPall on C and H, and the energies' basis on other atoms.", "energies": "Single points on those structures, each with a search for lower electronic states, in x2c-TZVPPall (quadruple zeta from K on) with added diffuse functions, and with no counterpoise correction. Open shells are unrestricted, and so is a singlet where that lowers it. Each species has the spin that is lowest in ωB97M-V, which is the main method. ωB97M(2) is a double hybrid.", "CCSD(T)": "On restricted Hartree–Fock orbitals, in x2c-TZVPPall, plus MP2's change on going to x2c-QZVPPall with added diffuse functions. Hf to Hg instead have cc-pwCVTZ-PP and cc-pwCVQZ-PP, with core potentials. The valence is correlated, with any shells just under it, and the rest is frozen. It isn't extrapolated to a complete basis.", "thermal_terms": "An ideal gas at 1 bar, of rigid rotors with PBE0-D3(BJ)'s unscaled harmonic vibrations. The entropy of modes under about 100 cm⁻¹ is damped by Grimme's formula. Only one conformer counts, so entropies and free energies of floppy molecules are rough. All the methods share these terms, and the spin–orbit shift.", "charges_and_bond_orders": "Intrinsic charges and spin populations come from the DFT code's own form of intrinsic atomic orbitals, and bond orders are Wiberg–Mayer indices in similar orbitals.", "spin_orbit_coupling": "Only degenerate radicals' first-order lowering is counted, from their PBE0 orbitals, or for a free atom from the DFT code's built-in PBE atom."}, "check_against_measurements": "On 30 measured exchange enthalpies (nearly all the mean, per ligand, of replacing all of a centre's halides, methyls or hydrides with HF or water), ωB97M-V is off by a mean of 5 kJ/mol (11%), and passes the marks that were set beforehand. Its changes between like molecules are 19% off, and 58 of the 58 clear ones have the right sign. The other methods' mean errors are PBE0-D3(BJ) 15% on 32, r²SCAN-D4 10% on 32, ωB97M(2) 9.7%, CCSD(T) 7.6%. Cases that the two ωB97M functionals were probably fitted to don't count for those.", "check_of_the_search": "Of 139 random reactions that were searched again, with 2.5 times the effort and other random starts, 0 of 263 species and 2 of 32 saddles came out over 4 kJ/mol lower. The largest fall in a barrier was 41 kJ/mol (13%). The reaction enthalpies moved by a mean of 0.1 kJ/mol (0.04%). That leaves out 1 whose repeat hadn't ended.", "products_less_reactants": {"enthalpy_at_298_K_kJ_per_mol": {"ωB97M-V": -54.9, "PBE0-D3(BJ)": -50.4, "r²SCAN-D4": -57.4, "ωB97M(2)": -53.7, "CCSD(T)": -54.4}, "agreement": "The 5 values agree on its sign. They span 7 kJ/mol, or 13% of ωB97M-V's.", "its_parts_kJ_per_mol": {"ωB97M-V electronic energy": -42.7, "spin–orbit shift": 0.0, "PBE0-D3(BJ) zero-point energy": -14.5, "heating to 298 K": 2.4}, "PBE0-D3(BJ)_entropy_at_298_K_J_per_mol_K": -19, "ωB97M-V_Gibbs_energy_at_1_bar_kJ_per_mol": {"298 K": -49, "500 K": -47, "700 K": -45}, "D3(BJ)_dispersion's_part_of_PBE0's_value_kJ_per_mol": -3.3}, "barrier": {"path": "One step, in the reactant's spin, in which one molecule of the co-reactant binds to the centre, and passes a hydrogen to the leaving ligand's donor atom. No other mechanism was searched, and one may be faster. Any complex of the two reactants isn't calculated here. Where a Lewis acid meets a base such as NH3 or H2O, the barrier from their complex can be higher by 100 kJ/mol or more.", "search": "It's the lowest found in 16 tries with the learned potential OrbMol-v2, refined in PBE0-D3(BJ). It was followed downhill to both sides in PBE0-D3(BJ) too.", "check_against_measurements": "This kind of step is unchecked, as the check had no such case. A check on 9 measured activation energies (of β-hydride elimination from alkyls of B, Al and Ga, and of the decay of SiH4, Si2H6 and GeH4) missed its marks, as only 5 gave a saddle in PBE0. With ωB97M-V added for such saddles, 9 of the same cases give one, and ωB97M-V is off by a mean of 10 kJ/mol (6.3%), and most on Si2H6, whose saddle lies under its products. Its changes between like molecules are 83% off, and too few are clear for a verdict.", "from_the_separate_reactants_to_the_saddle_without_tunnelling": {"enthalpy_at_298_K_kJ_per_mol": {"ωB97M-V": 136.8, "PBE0-D3(BJ)": 121.3, "r²SCAN-D4": 120.0, "ωB97M(2)": 143.9, "CCSD(T)": 147.5}, "agreement": "The 5 values agree on its sign. They span 27 kJ/mol, or 20% of ωB97M-V's.", "its_parts_kJ_per_mol": {"ωB97M-V electronic energy": 145.3, "spin–orbit shift": 0.0, "PBE0-D3(BJ) zero-point energy": -3.4, "heating to 298 K": -5.2}, "PBE0-D3(BJ)_entropy_at_298_K_J_per_mol_K": -140, "ωB97M-V_Gibbs_energy_at_1_bar_kJ_per_mol": {"298 K": 179, "500 K": 207, "700 K": 235}, "D3(BJ)_dispersion's_part_of_PBE0's_value_kJ_per_mol": -7.8}, "saddle_in_PBE0-D3(BJ)": {"imaginary_wavenumber_cm⁻¹": 1443, "breaking": [{"bond": "N–H", "length_Å": 1.234, "order": 0.47}, {"bond": "Si–H", "length_Å": 1.815, "order": 0.36}], "forming": [{"bond": "H–H", "length_Å": 1.12, "order": 0.31}, {"bond": "Si–N", "length_Å": 1.847, "order": 0.63}], "moving_hydrogen's_intrinsic_charge_e": 0.26, "centre's_intrinsic_charge_e": 0.87, "atoms_Å": "Si 0.000 0.000 0.000; H 0.140 -1.457 -0.153; H 1.111 0.964 -0.053; H 0.489 -0.268 1.727; Cl -0.879 0.431 -1.909; N -1.436 0.533 1.033; H -0.549 0.145 1.799; H -1.664 1.518 0.990; H -2.280 -0.016 0.925"}}, "rates": {"method": "Transition-state theory for this one path, with no tunnelling or recrossing, for a free precursor molecule in 100 Pa of the co-reactant. It's capped where the step or its reverse would outrun the collisions of hard spheres 5 Å across. Where the two bind by over about 90 kJ/mol, most of the precursor can be held as their complex, and reacts more slowly than this. It's the forward rate alone, in the high-pressure limit, so a small molecule at a reactor's pressure can be far slower, and a surface far faster. The rates aren't checked against measurements, and an error of 10 kJ/mol changes one 8-fold at 300 °C. The methods share their entropies, whose error can be tenfold too, and isn't in the spread.", "200 °C": {"log10_of_the_rate_per_s": {"ωB97M-V": -12.4, "PBE0-D3(BJ)": -10.7, "r²SCAN-D4": -10.6, "ωB97M(2)": -13.2, "CCSD(T)": -13.6}, "spread_across_methods_in_powers_of_ten": 3.0, "in_ωB97M-V": {"set_by": "the saddle", "ΔH_kJ_per_mol": 137, "log10_of_the_prefactor_of_exp(−ΔH/RT)_per_s": 2.7}}, "300 °C": {"log10_of_the_rate_per_s": {"ωB97M-V": -9.7, "PBE0-D3(BJ)": -8.3, "r²SCAN-D4": -8.2, "ωB97M(2)": -10.4, "CCSD(T)": -10.7}, "spread_across_methods_in_powers_of_ten": 2.5, "in_ωB97M-V": {"set_by": "the saddle", "ΔH_kJ_per_mol": 138, "log10_of_the_prefactor_of_exp(−ΔH/RT)_per_s": 2.8}}, "400 °C": {"log10_of_the_rate_per_s": {"ωB97M-V": -7.8, "PBE0-D3(BJ)": -6.6, "r²SCAN-D4": -6.5, "ωB97M(2)": -8.3, "CCSD(T)": -8.6}, "spread_across_methods_in_powers_of_ten": 2.1, "in_ωB97M-V": {"set_by": "the saddle", "ΔH_kJ_per_mol": 139, "log10_of_the_prefactor_of_exp(−ΔH/RT)_per_s": 3.0}}}, "species": [{"species": "SiH3Cl", "name": "chlorosilane", "formula": "H3ClSi", "spin": "singlet", "starts_relaxed": {"by the learned potential": 16, "by DFT, until clearly higher": 3}, "in_PBE0-D3(BJ)": {"bonds_to_the_centre": [{"ligand": "H", "count": 3, "distances_Å": {"Si–H": 1.48}, "bond_order": 0.94, "relaxed_force_constant_N_per_m": 290, "ligand's_intrinsic_charge_e": -0.12}, {"ligand": "Cl", "count": 1, "distances_Å": {"Si–Cl": 2.055}, "bond_order": 0.91, "relaxed_force_constant_N_per_m": 284, "ligand's_intrinsic_charge_e": -0.34}], "angles_degrees": {"Cl–Si–H": [108], "H–Si–H": [110]}, "centre's_charge_e": {"intrinsic": 0.7, "Bader": 2.76}, "dipole_moment_D": 1.29, "highest_filled_level_eV": -9.04, "orbital_gap_eV": 8.58, "zero_point_energy_kJ_per_mol": 68.4, "entropy_at_298_K_J_per_mol_K": 251, "strongest_harmonic_infrared_bands_[cm⁻¹,km/mol]": [[548, 68], [654, 44], [940, 341], [2242, 52], [2255, 182]], "atoms_Å": "Si 0.000 0.000 0.000; H 1.077 -0.801 -0.624; H 0.398 1.422 0.091; H -0.330 -0.532 1.341; Cl -1.676 -0.131 -1.182"}}, {"species": "NH3", "name": "ammonia", "formula": "H3N", "smiles": "N", "spin": "singlet"}, {"species": "SiH2Cl(NH2)", "name": "aminochlorosilane", "formula": "H4ClNSi", "spin": "singlet", "starts_relaxed": {"by the learned potential": 24, "by DFT, until clearly higher": 3}, "in_PBE0-D3(BJ)": {"bonds_to_the_centre": [{"ligand": "H", "count": 2, "distances_Å": {"Si–H": 1.477}, "bond_order": 0.92, "relaxed_force_constant_N_per_m": 293, "ligand's_intrinsic_charge_e": -0.14}, {"ligand": "Cl", "count": 1, "distances_Å": {"Si–Cl": 2.073}, "bond_order": 0.83, "relaxed_force_constant_N_per_m": 255, "ligand's_intrinsic_charge_e": -0.37}, {"ligand": "NH2", "count": 1, "distances_Å": {"Si–N": 1.701}, "bond_order": 0.95, "relaxed_force_constant_N_per_m": 431, "ligand's_intrinsic_charge_e": -0.34}], "angles_degrees": {"Cl–Si–H": [106], "Cl–Si–N": [115], "H–Si–H": [113], "H–Si–N": [108]}, "centre's_charge_e": {"intrinsic": 0.98, "Bader": 2.89}, "dipole_moment_D": 1.96, "highest_filled_level_eV": -8.09, "orbital_gap_eV": 7.7, "zero_point_energy_kJ_per_mol": 118.1, "entropy_at_298_K_J_per_mol_K": 294, "strongest_harmonic_infrared_bands_[cm⁻¹,km/mol]": [[429, 138], [522, 154], [893, 246], [937, 116], [2267, 104]], "atoms_Å": "Si 0.000 0.000 0.000; H -0.471 -1.014 -0.965; H 0.170 1.342 -0.593; Cl -1.516 0.192 1.400; N 1.500 -0.506 0.622; H 2.063 0.124 1.170; H 1.632 -1.459 0.919"}}, {"species": "H2", "name": "hydrogen", "formula": "H2", "smiles": "[H][H]", "spin": "singlet"}], "run_times": ["search over shapes, conformers and spins, with the learned potential OrbMol-v2, 4 runs (2 to 7 atoms): 10 to 22 s each on 4 vCPUs (AMD EPYC).", "PBE0-D3(BJ) relaxations and vibrations, in the DFT code, 4 runs (2 to 7 atoms): 3 to 41 s each on 4 vCPUs (AMD EPYC).", "single points in four functionals, with PBE0's charges and bond orders, in the DFT code, 5 runs (2 to 9 atoms): 10 to 38 s each on 4 vCPUs (AMD EPYC).", "CCSD(T) in a triple-zeta basis, and MP2 in a quadruple-zeta one, in the DFT code, 3 runs (2 to 5 atoms): 3 to 6 s each on 4 vCPUs (AMD EPYC).", "CCSD(T) in a triple-zeta basis, and MP2 in a quadruple-zeta one, in the DFT code, 2 runs (7 to 9 atoms): 6 to 15 s each on 8 vCPUs (AMD EPYC).", "search for the saddle point, with the learned potential OrbMol-v2 (9 atoms): 81 s on 4 vCPUs (AMD EPYC).", "PBE0-D3(BJ) saddle search and vibrations, in the DFT code (9 atoms): 99 s on 4 vCPUs (AMD EPYC)."]}